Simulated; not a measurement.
{"formula": "Zr2Al4C5", "space_group": "R-3m", "property": "thermal expansion", "method": {"name": "the quasi-harmonic approximation to first order (Grüneisen's relation), by finite displacements in r²SCAN", "program": "The DFT code for the forces and stresses, with our own scripts for the phonons and their sums", "known_error": "In our test of r²SCAN on 24 metals, mostly elements, the mean coefficient near 300 K was typically 10% from the measured one, and nine in ten were within 27%, while along an axis r²SCAN and PBEsol differed by up to 7 × 10⁻⁶/K in seven metals, and by 17 in a layered one."}, "notes": ["The phonons are frozen waves at 2 special wavevectors, in supercells of up to 44 atoms, with the crystal pulled and pushed by up to 0.8%.", "The modes and the stiffness are kept as at 0 K, so above 300 K a real crystal's coefficient usually rises further than these do.", "The full quasi-harmonic approximation, which lets the crystal soften as it swells and here, as a simplification, takes each frequency as a straight line in the strain, is no surer than the first order.", "The listed modes are at the volume of 0 K, and their Grüneisen parameters are for pressure from all sides. A single mode's is less sure than a group's, above all at a low frequency.", "In a metal the axes are much less sure than their mean.", "Left out are defects, melting and other changes of phase, and any anharmonicity beyond the modes' shift with strain.", "A mean coefficient is over the directions, and at one temperature unless a range is named. The bulk moduli are Reuss's bound. Those at 0 and 300 K are the static lattice's at those temperatures' volumes, so they have only the softening that comes from swelling. The modes are grouped by frequency, and their Grüneisen parameters are weighted by heat capacity. Those, the thermal pressures and any compliances are at the volume of 0 K with zero-point motion, and the mean coefficient is the thermal pressure over three times the modulus there.", "Wavevectors q are in the reciprocal axes of the conventional cell.", "The remaining notes are on the crystal's structure and ground state.", "A measured crystal that otherwise matches it is reported with a distortion to a lower symmetry, which the calculated one lacks."], "values": {"mean_linear_expansion_at_300_K_1e-6_per_K": 6.0, "expansion_by_axis_at_300_K_1e-6_per_K": {"a": 4.8, "b": 4.8, "c": 8.3}, "thermal_pressure_by_axis_at_300_K_MPa_per_K": {"a": 3.1, "b": 3.1, "c": 4.0}, "compliances_at_0_K_per_TPa": {"S11 + S12": 2.13, "S13": -0.43, "S33": 2.76}, "mean_linear_expansion_by_temperature_1e-6_per_K": {"100 K": 2.0, "200 K": 4.4, "300 K": 6.0, "400 K": 6.8, "500 K": 7.3, "700 K": 7.8, "1000 K": 8.1, "1300 K": 8.2}, "mean_linear_expansion_from_300_to_1000_K_1e-6_per_K": 7.5, "fully_quasi_harmonic_expansion_at_300_K_1e-6_per_K": 6.1, "mean_gruneisen_parameter_at_300_K": 1.4, "mean_frequency_by_third_of_the_modes_cm-1": {"lowest": 196, "middle": 414, "highest": 662}, "gruneisen_parameter_by_third_of_the_modes": {"lowest": 1.6, "middle": 1.2, "highest": 1.4}, "part_of_mean_expansion_by_third_of_the_modes_1e-6_per_K": {"lowest": 2.9, "middle": 1.8, "highest": 1.3}, "thermal_pressure_at_300_K_MPa_per_K": 3.4, "zero_point_swelling_percent_of_volume": 0.75, "volume_at_300_K_Å3_per_atom": 12.15, "density_at_300_K_g_per_cm3": 4.35, "static_bulk_modulus_GPa": 193, "bulk_modulus_at_0_K_GPa": 188, "bulk_modulus_at_300_K_GPa": 187, "heat_capacity_at_constant_pressure_at_300_K_J_per_K_mol_atoms": 17.8, "specific_heat_at_300_K_J_per_g_K": 0.559, "electrons_part_of_heat_capacity_J_per_K_mol_atoms": 0.1, "calculated_wavevectors": [{"at": "q = (0, 0, 3/4)", "percent_of_zone": 25.0, "modes_as_cm-1_and_gruneisen_parameter": [[33, 0.6], [33, 0.6], [56, 1.4], [98, 1.1], [98, 1.1], [135, 1.6], [135, 1.6], [166, 1.2], [206, 1.66], [206, 1.66], [223, 1.19], [223, 1.19], [253, 1.19], [276, 0.77], [276, 0.77], [334, 1.86], [374, 1.17], [407, 0.89], [422, 2.07], [422, 2.07], [501, 2.02], [501, 2.02], [517, 1.29], [522, 1.77], [522, 1.77], [567, 1.17], [632, 1.01], [711, 1.46], [711, 1.46], [718, 1.48], [723, 1.36], [723, 1.36], [804, 1.33]]}, {"at": "q = (0, 1/2, 1/4)", "percent_of_zone": 75.0, "modes_as_cm-1_and_gruneisen_parameter": [[158, 2.5], [163, 2.2], [165, 2.9], [177, 2.24], [203, -0.1], [237, 1.71], [239, 1.41], [270, 1.04], [270, 1.57], [275, 1.53], [287, 0.8], [335, 1.27], [351, 0.91], [361, 0.49], [370, 1.36], [385, 1.11], [451, 1.63], [457, 1.36], [483, 0.92], [492, 1.21], [504, 1.24], [513, 1.88], [519, 1.81], [553, 0.95], [569, 1.21], [625, 1.41], [655, 1.24], [695, 1.51], [720, 1.42], [723, 1.44], [731, 1.5], [766, 1.23], [768, 1.3]]}]}, "measured": ["Measured on Zr2Al4C5 (R3m): volume 11.86 Å³/atom (diffraction)."], "structure": {"cell": {"a": 3.343, "c": 41.014}, "sites": [["Zr", "6c", 0, 0, 0.3665], ["Al", "6c", 0, 0, 0.0891], ["Al", "6c", 0, 0, 0.1891], ["C", "3a", 0, 0, 0], ["C", "6c", 0, 0, 0.1363], ["C", "6c", 0, 0, 0.2662]], "relaxed_in": "r²SCAN", "starting_structure": "a measured one from the Crystallography Open Database"}, "ground_state": {"method": "r²SCAN", "program": "dft", "energy_above_hull_meV_per_atom": 29, "magnetic_order": "none"}, "notes_on_the_results": {"notes": ["As a check, a set that samples the zone more coarsely (one special wavevector, in a supercell of 22 atoms) gives a mean coefficient of 6.0 × 10⁻⁶/K and a mean Grüneisen parameter of 1.42, both at 300 K. Along an axis the two sets' coefficients differ by up to 0.7 × 10⁻⁶/K. Both sets were chosen by the learned potentials PET-OMAD and PET-MAD, which give 5.7 and 5.9 × 10⁻⁶/K for the mean coefficient at 300 K, on structures that the potentials relaxed and DFT didn't.", "In the coarser set of wavevectors, the Grüneisen parameters of the groups of modes differ by up to 0.09, and their mean frequencies by up to 13%.", "Modes with a negative Grüneisen parameter cancel under 1% of what the rest adds to the mean coefficient. In the coarser set that share is 0%.", "In DFT the crystal has no imaginary mode at the wavevectors that were calculated for these numbers, near the volume that zero-point motion gives it. The electrons are smeared by 0.25 eV, which can hide an instability that comes from states near the Fermi level. The crystal is stable throughout the zone in the learned potentials PET-OMAD, PET-MAD and PET-OMat, on structures that the potentials relaxed and DFT didn't.", "A separate calculation of its harmonic spectrum, by frozen waves, found no imaginary mode at its own wavevectors.", "The remaining notes are on the crystal's structure and ground state.", "The crystal's relaxation began in space group R3m with 11 atoms in the primitive cell, and ended within 0.03 Å of the higher symmetry of space group R-3m."]}, "run_times": {"this_property": ["The learned potential PET-OMAD, relaxation, and quasi-harmonic phonons in supercells (11-atom unit cell): 1.7 min on 4 vCPUs (AMD EPYC).", "The learned potential PET-MAD, relaxation, and quasi-harmonic phonons in supercells (11-atom unit cell): 2.5 min on 4 vCPUs (AMD EPYC).", "The learned potential PET-OMat, relaxation, and quasi-harmonic phonons in supercells (11-atom unit cell): 1.7 min on 4 vCPUs (AMD EPYC).", "r²SCAN single point, 20 runs (11 atoms, 578 k-points): 11 to 16 s each on 4 vCPUs (AMD EPYC), summing to 4.8 min.", "r²SCAN single point, 116 runs: from 11 s (22 atoms, 108 k-points) to 59 s (44 atoms, 100 k-points, 534 eV cutoff) on 16 vCPUs, summing to 50 min.", "Together these used 14 vCPU-hours."]}}